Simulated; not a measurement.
{"formula": "Mg2VNi3Sb3", "space_group": "Cc", "property": "orbital make-up of the electronic states", "method": {"name": "r²SCAN, with Löwdin's projections of the states", "program": "our DFT code", "known_error": "In our tests on 61 crystals, our DFT code and VASP agreed within 0.05 eV on a centre and 1 point on a share nine times in ten, but another choice of orbitals often changes a share by 10 to 60% of itself, and typically moves a centre by 0.1 eV, or by 0.3 for an early metal's d and 0.7 for a metal's p."}, "notes": ["Our DFT code projects the states on free atoms' orbitals, made orthogonal by Löwdin's method, and our own script averages over energy, so counts and shares are approximate.", "A shell's centre is the mean energy of the middle 80% of its filled states, over all its element's atoms, and its marks are the means around their 10% and 90% points. Its count includes its share of the bonds, so a formally empty shell has one too.", "Energies are from the valence-band top, and states are counted down to −12 eV, or −17 for V 3d, Sb 5s and Sb 5p. A shell may have gaps between its marks, so its centre is a mean and needn't be a level. Weight in a distant band can pull a mark far out, and the centre too.", "The shares of the highest filled and the lowest empty state are means over any states that are degenerate with them. Those within 0.3 eV can differ, since a flatter band nearby can outweigh that state.", "The rest of the states lies in shells that aren't named, such as most elements' outer s, or in no orbital, as between the atoms. Most metals' empty p shells aren't projected on, so their neighbours' counts and shares take in part of that weight.", "These states are calculated without spin–orbit coupling, which would split Sb 5p."], "caution": "The crystal's structure or ground state is in some doubt; see the notes after the results.", "values": {"filled_shells": {"V 3d": {"electrons_per_atom": 3.9, "centre_eV": -1.94, "lower_mark_eV": -4.3, "upper_mark_eV": -0.4}, "Ni 3d": {"electrons_per_atom": 9.0, "centre_eV": -2.38, "lower_mark_eV": -3.7, "upper_mark_eV": -1.3}, "Sb 5s": {"electrons_per_atom": 1.7, "centre_eV": -10.22, "lower_mark_eV": -11.3, "upper_mark_eV": -6.4}, "Sb 5p": {"electrons_per_atom": 4.1, "centre_eV": -3.75, "lower_mark_eV": -5.9, "upper_mark_eV": -1.1}}, "shares_within_0.3_eV_of_the_valence_band_top_percent": {"V 3d": 44, "Ni 3d": 26, "Sb 5p": 20, "Sb 5s": 1, "the rest": 10}, "shares_within_0.3_eV_of_the_conduction_band_bottom_percent": {"V 3d": 61, "Ni 3d": 24, "Sb 5p": 9, "Sb 5s": 2, "the rest": 4}, "shares_of_the_highest_filled_state_percent": {"V 3d": 39, "Sb 5p": 28, "Ni 3d": 23, "the rest": 11}, "shares_of_the_lowest_empty_state_percent": {"V 3d": 47, "Ni 3d": 34, "Sb 5p": 11, "Sb 5s": 2, "the rest": 5}}, "structure": {"cell": {"a": 7.28, "b": 12.596, "c": 7.276, "beta": 109.42}, "sites": [["Mg", "4a", 0, 0.0834, 0], ["Mg", "4a", 0.0065, 0.2497, 0.5001], ["V", "4a", 0.0076, 0.4165, 0.0053], ["Ni", "4a", 0.3564, 0.4161, 0.1193], ["Ni", "4a", 0.3884, 0.2377, 0.6196], ["Ni", "4a", 0.3913, 0.0743, 0.1388], ["Sb", "4a", 0.2506, 0.0823, 0.7566], ["Sb", "4a", 0.2551, 0.4137, 0.7485], ["Sb", "4a", 0.2571, 0.2462, 0.2502]], "relaxed_in": "r²SCAN", "starting_structure": "a calculated one from the Open Quantum Materials Database"}, "ground_state": {"method": "r²SCAN", "program": "our DFT code", "energy_above_hull_meV_per_atom": 0, "magnetic_order": "none"}, "notes_on_the_results": {"notes": ["The remaining notes are on the crystal's structure and ground state.", "Without spin–orbit coupling, a narrow gap in r²SCAN of a compound of Sb, Te, Hg or Tl can be too wide as well as too narrow."]}, "run_times": {"this_property": ["Our DFT code, r²SCAN single point with density of states (18 atoms, 5×5×5 k-mesh, 648-point k-mesh for the density of states): 1.9 min on 16 vCPUs (AMD EPYC)."]}}